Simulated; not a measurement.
{"material": "amorphous Zr₅₈Pb₃₇Ba₅ oxide", "nominal_atomic_percent": {"Ba": 1.94, "O": 61.24, "Pb": 14.34, "Zr": 22.48}, "how_its_cells_were_made": "The learned potential PET-MAD-S 1.6 cooled 6 melts of about 98 atoms (starting temperature 3900 to 4400 K) at 85 to 97 K/ps, with its pressure corrected to DFT's, to 45% of their starting temperature, and then to 300 K in a few ps. VASP, in r²SCAN+rVV10 without spin, then relaxed each glass's atoms and volume at 0 K. Springs kept the hot anions from pairing. So fast a quench leaves more disorder than a real glass has, and the composition may really crystallise or unmix.", "cell": "Number 6 of 6. One cell's values scatter about the glass's.", "atoms_in_the_cell": {"Ba": 2, "O": 60, "Pb": 14, "Zr": 22}, "structure": {"method": "A learned potential's quench, last relaxed in r²SCAN+rVV10 by our DFT code.", "cubic_cell_side_angstrom": 11.629, "positions_angstrom": {"Ba": [[8.85, 4.93, 5.48], [8.78, 3.99, 10.33]], "O": [[8.09, 7.57, 3.05], [10.32, 7.83, 4.81], [0.21, 4.48, 0.34], [8.08, 2.09, 4.63], [4.31, 10.38, 2.75], [0.59, 3.54, 9.09], [4.05, 8.77, 5.2], [8.41, 8.61, 8.79], [8.14, 0.7, 2.38], [1.99, 8.48, 3.04], [2.89, 11.16, 5.99], [7.69, 2.72, 0.71], [11.05, 8.31, 1.81], [11.51, 4.75, 6.27], [3.22, 4.61, 1.76], [6.06, 6.37, 0.87], [2.77, 9.15, 8.07], [2.78, 5.72, 4.69], [4.59, 7.05, 3.0], [3.58, 2.06, 1.22], [1.2, 2.47, 5.34], [0.71, 6.0, 3.09], [6.15, 5.9, 4.71], [9.71, 10.0, 3.3], [4.22, 1.43, 9.8], [2.87, 0.94, 3.89], [6.72, 3.69, 6.49], [1.1, 9.29, 5.4], [4.94, 6.74, 7.19], [5.64, 3.94, 2.46], [1.88, 6.14, 8.59], [1.95, 1.74, 7.71], [0.28, 1.65, 1.55], [5.65, 8.72, 8.88], [7.2, 10.53, 4.33], [2.56, 4.18, 10.72], [10.77, 0.9, 4.52], [9.21, 10.68, 0.43], [10.44, 5.75, 9.24], [11.24, 8.56, 8.21], [1.79, 3.15, 3.01], [8.1, 4.6, 2.99], [9.09, 7.89, 11.41], [7.69, 7.62, 6.13], [6.01, 0.36, 0.77], [6.74, 2.83, 9.31], [0.26, 7.29, 10.75], [5.74, 1.52, 3.52], [1.63, 1.65, 10.97], [2.68, 7.13, 0.68], [10.77, 3.98, 3.66], [7.28, 0.76, 7.12], [9.25, 10.43, 5.89], [4.26, 2.95, 5.12], [4.79, 1.37, 7.08], [9.58, 1.53, 10.77], [0.97, 10.85, 3.22], [7.18, 5.7, 8.76], [7.2, 11.55, 9.94], [7.0, 9.53, 1.7]], "Pb": [[0.72, 7.04, 6.8], [4.94, 4.45, 0.23], [3.54, 7.48, 9.28], [5.45, 4.41, 8.12], [7.05, 9.3, 10.58], [1.2, 8.79, 0.46], [10.46, 5.49, 1.96], [4.59, 10.0, 7.04], [11.31, 0.33, 11.4], [4.82, 8.31, 1.09], [3.85, 0.2, 0.12], [11.4, 2.65, 7.21], [9.02, 11.03, 7.98], [0.97, 10.32, 7.4]], "Zr": [[4.43, 6.78, 5.19], [2.78, 10.19, 4.11], [6.17, 11.09, 2.66], [6.26, 2.0, 5.7], [0.77, 5.33, 10.06], [3.95, 2.83, 3.08], [6.67, 6.04, 2.81], [0.77, 1.26, 3.48], [8.54, 8.77, 4.78], [11.59, 8.98, 3.72], [7.35, 2.73, 2.66], [0.82, 4.43, 4.5], [3.0, 1.55, 5.97], [2.46, 2.54, 9.49], [2.59, 6.47, 2.56], [6.04, 1.14, 8.81], [8.03, 0.73, 0.17], [10.19, 7.65, 9.66], [8.97, 0.2, 4.3], [6.87, 7.43, 7.92], [9.02, 8.95, 1.5], [1.66, 3.17, 0.88]]}}, "density": {"method": "The volume that VASP's r²SCAN+rVV10 gave after the learned potential's quench.", "known_error": "It was 4% from the measured density (root mean square) in 45 oxide glasses and dense films.", "g_per_cm3": 6.49}, "thermal_conductivity": {"method": "Calculated by the harmonic theory of Allen and Feldman, in r²SCAN+rVV10 without spin, by our plane-wave PAW DFT code. That relaxed the cell's atoms again at its volume, to 0.003 eV/Å, and found its force constants by perturbation theory, at 500 eV and Γ. They were interpolated to 4×4×4 wavevectors, with the long-ranged forces of the Born charges. A mode's diffusivity sums its couplings to the others by the heat flux, and we gave that sum's delta function a Gaussian's standard deviation of 0.95 meV, which is four spacings of the lower half of the modes. The modes have Bose–Einstein statistics, and the structure is frozen at every temperature. Anharmonicity, the long free paths of sound waves, any electrons' heat and a film's interfaces are left out.", "known_error": "It usually reads low, and it failed its check on films. For about 55 bulk oxide glasses at room temperature, it gave a median 0.8 of the measured value, and 0.65 to 1.1 for eight in ten. About a quarter of those were measured as diffusivities, which we multiplied by our own heat capacities. For 19 oxide and nitride films the median was 0.8 too, but that range was 0.5 to 1.6, and it predicted the changes between one laboratory's films no better than assuming none. In–Zn and In–Ga–Zn oxides read 0.45 to 0.75, and no oxide of Hf or Zr could be checked. Other temperatures are nearly unchecked, and the cold values can be much lower still, as Si₃N₄'s was at 100 K.", "at_300_k_w_per_m_k": 0.584, "along_x_y_and_z_at_300_k_w_per_m_k": [0.616, 0.569, 0.568], "by_temperature_w_per_m_k": {"100 K": 0.296, "150 K": 0.408, "200 K": 0.489, "250 K": 0.545, "300 K": 0.584, "400 K": 0.631, "500 K": 0.656, "600 K": 0.671}}, "dielectric_response": {"method": "Perturbation theory in r²SCAN+rVV10 by our DFT code, on a shifted 2×2×2 mesh, with the ions' part from the harmonic modes at Γ. One soft mode can dominate that part in a cell.", "known_error": "These weren't themselves checked against measurements. In 356 oxide cells both constants were a median 2% above those of a method in VASP, whose static constant erred by about 25% against measured oxides. That one was 1.6 to 1.8 times too high for five of nine films with much La or Zr, and only 0.4 to 0.6 of the four highest measured constants, those of Nb₂O₅, SrTa₂O₆, LaLuO₃ and a bismuth borate.", "electronic_dielectric_constant": 4.67, "static_dielectric_constant": 19.9, "mean_born_charges_e": {"Ba": 3.03, "O": -2.62, "Pb": 2.96, "Zr": 4.98}}, "run_times": ["r²SCAN+rVV10 relaxation, perturbation theory with a field and Allen–Feldman sums in our DFT code (98 atoms): 810 s on 16 vCPUs (AMD EPYC)."]}